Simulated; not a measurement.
{"formula": "LaNiSb", "space_group": "F-43m", "property": "band gap", "method": {"name": "HSE06, without phonons or spin–orbit coupling, but for the values that name the coupling", "program": "dft", "known_error": "In our tests on eight compounds of Cr, Fe, Co or Ni without moments, HSE06's gap was always wider than the measured one, by 0.5 to 2.3 eV, about as much as it lay above plain r²SCAN's."}, "notes": ["HSE06's band edges were sought on its k-mesh, at points where the ground state's bands lie at or near their edges, and where its own levels pointed to a narrower gap. So a place that symmetry doesn't fix is usually taken from those bands, and is only rough.", "The change that spin–orbit coupling makes to the gap is from HSE06 made self-consistent with it.", "Coordinates of k are in the reciprocal axes of the conventional cell."], "caution": "The crystal's structure or ground state is in some doubt; see the notes after the results.", "structure": {"cell": {"a": 6.603}, "sites": [["La", "4a", 0, 0, 0], ["Ni", "4c", 0.25, 0.25, 0.25], ["Sb", "4b", 0.5, 0.5, 0.5]], "relaxed_in": "r²SCAN", "starting_structure": "a calculated one from the Open Quantum Materials Database"}, "values": {"band_gap_eV": 0.68, "gap_type": "indirect", "valence_top_at": "Γ", "conduction_bottom_at": "near k = (0.72, 0, 0)", "least_direct_gap_eV": 1.45, "least_direct_gap_at": "X", "band_gap_with_spin_orbit_eV": 0.61, "least_direct_gap_with_spin_orbit_eV": 1.23}, "ground_state": {"method": "r²SCAN", "program": "dft", "energy_above_hull_meV_per_atom": 88, "band_gap_eV": 0.57, "band_gap_with_spin_orbit_eV": 0.54, "magnetic_order": "none"}, "notes_on_the_results": {"notes": ["The remaining notes are on the crystal's structure and ground state.", "Another structure of this formula, one from the Materials Project in space group P6_3/mmc, lies 33 meV per atom below the crystal."]}, "run_times": {"this_property": ["HSE06 single point with band energies, 2 runs (3 atoms): 7 s (6×6×6 k-mesh, bands at 2 k-points) and 7 s (4×4×4 k-mesh, bands at 1 k-point) on 16 vCPUs (AMD EPYC).", "HSE06+SOC single point with band energies (3 atoms, 4×4×4 k-mesh, bands at 1 k-point): 16 s on 16 vCPUs (AMD EPYC).", "Together these used 8.0 vCPU-minutes."]}}